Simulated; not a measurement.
{"formula": "Ca2MgTcO6", "space_group": "P2_1/c", "property": "relaxed structure and formation energy", "method": {"name": "r²SCAN", "program": "dft", "known_error": "On oxides and halides in our tests, it missed measured formation enthalpies by 0.07 eV per atom and volumes by 1% on average. Its competing phases and elements may have used any of our builds. Put on one zero, their energies agreed within 0.13 meV per atom in nine of ten, but about one magnetic run in fifty ended in another state."}, "notes": ["A learned potential took the relaxation's first steps, and DFT finished it. No distortion of lower symmetry was looked for, except any that an order of spins or orbitals brings, so the crystal may be unstable against one.", "The hull is built from a list of measured and predicted phases of these elements, in the same method. Most of those were relaxed by a learned potential and then loosely by DFT, which in a few left the potential's cell as it was.", "In our tests the cohesive energies of 22 transition metals missed by 0.4 eV per atom on average, and a compound carries its elements' errors in proportion.", "The density takes Tc's mass number as 98.", "A label such as O1 counts that element's sites, in the structure's order.", "The formation energy is relative to fcc Ca, hcp Mg, hcp Tc and O₂ molecules.", "Our list of phases has no other structure of this formula, so none was compared.", "Technetium has no stable isotope, so this crystal is radioactive.", "Without a U, r²SCAN can turn an insulating oxide or halide with moments into a metal.", "r²SCAN can give a metal moments that are too large, or that the real one lacks, and can choose the wrong order."], "caution": "Some of these results are doubtful; see the notes after them.", "structure": {"cell": {"a": 5.366, "b": 5.513, "c": 9.353, "beta": 124.62}, "sites": [["Ca", "4e", 0.235, 0.0539, 0.746], ["Mg", "2a", 0, 0, 0], ["Tc", "2d", 0.5, 0, 0.5], ["O", "4e", 0.1657, 0.1953, 0.4568], ["O", "4e", 0.2688, 0.7178, 0.4552], ["O", "4e", 0.3425, 0.024, 0.2572]], "relaxed_in": "r²SCAN", "before_relaxation": {"source": "a calculated one from the Alexandria database", "space_group": "P2_1/c", "cell": {"a": 5.43, "b": 5.603, "c": 9.464, "beta": 124.99}, "sites": [["Ca", "4e", 0.2355, 0.054, 0.7477], ["Mg", "2a", 0, 0, 0], ["Tc", "2d", 0.5, 0, 0.5], ["O", "4e", 0.1678, 0.1953, 0.4561], ["O", "4e", 0.2588, 0.7148, 0.4505], ["O", "4e", 0.3476, 0.027, 0.2587]]}}, "values": {"formation_energy_eV_per_atom": -2.605, "energy_above_hull_meV_per_atom": 0, "cohesive_energy_eV_per_atom": 5.52, "band_gap_eV": 0.0, "states_at_fermi_level_per_eV_per_atom": 0.16, "unenhanced_sommerfeld_coefficient_mJ_per_K2_per_mol_of_atoms": 0.38, "density_g_per_cm3": 4.35, "volume_Å3_per_atom": 11.39, "magnetic_order": "ferromagnetic", "kind_of_order_is_decided_in_this_method": true, "net_moment_μB_per_formula_unit": 1.0, "dimensions_of_bonding": 3, "is_polar": false, "nearest_neighbours_Å": {"Tc–O": 1.88, "Mg–O": 2.04, "Ca–O": 2.32}, "neighbours": {"Ca": "8 O at 2.32 to 2.69 Å [1 more O at 3.11 Å]", "Mg": "6 O (2 at 2.04, 2 at 2.05 and 2 at 2.09 Å) [MgO₆ octahedron]", "Tc": "6 O (2 at 1.88 and 4 at 1.93 Å) [TcO₆ octahedron]", "O1": "1 Tc at 1.93 Å, 1 Mg at 2.05 Å and 3 Ca (1 at 2.34, 1 at 2.60 and 1 at 2.63 Å)", "O2": "1 Tc at 1.88 Å, 1 Mg at 2.09 Å and 3 Ca (1 at 2.39, 1 at 2.58 and 1 at 2.69 Å)", "O3": "1 Tc at 1.93 Å, 1 Mg at 2.04 Å and 2 Ca at 2.32 and 2.39 Å"}, "shortest_distances_of_other_pairs_Å": {"Ca–Mg": 3.1, "Ca–Tc": 3.14, "Ca–Ca": 3.77, "Mg–Tc": 3.85}, "lowest_mixture_of_other_formulas": [{"formula": "CaTcO4", "space_group": "I4_1/a", "share_of_atoms": 0.6, "formation_energy_eV_per_atom": -2.259, "structure_is_from": "OQMD"}, {"formula": "CaO", "space_group": "Fm-3m", "share_of_atoms": 0.2, "formation_energy_eV_per_atom": -3.219, "structure_is_from": "the Materials Project"}, {"formula": "MgO", "space_group": "Fm-3m", "share_of_atoms": 0.2, "formation_energy_eV_per_atom": -2.973, "structure_is_from": "the Materials Project"}], "energy_above_that_mixture_meV_per_atom": -11}, "notes_on_the_results": {"notes": ["The states at the Fermi level are averaged over about 0.1 eV. Its bands overlap so little that this average may be what gives it most of them, so they and the Sommerfeld coefficient are only rough.", "Through its 8 O, Ca shares faces with 1 Mg and 1 Tc, edges with 4 Ca, 2 Mg and 2 Tc, and corners with 6 Ca, 1 Mg and 1 Tc. Through its 6 O, Mg shares faces with 2 Ca, edges with 4 Ca, and corners with 2 Ca and 6 Tc. Through its 6 O, Tc shares faces with 2 Ca, edges with 4 Ca, and corners with 2 Ca and 6 Mg.", "The relaxed crystal is itself among the listed phases, one from Alexandria.", "It has no gap, as the valence and conduction bands overlap, by at least 0.05 eV."]}, "run_times": {"relaxation_and_ground_state": ["The learned potential PET-MAD, first guess at the structure, which DFT may not use (20 atoms): 15 s on 4 vCPUs (Intel Xeon).", "r²SCAN single point, 2 runs (20 atoms): 17 s (108 k-points, light settings) and 23 s (36 k-points, spin-polarised) on 4 vCPUs (Intel Xeon).", "r²SCAN single point, 18 runs (spin-polarised): from 6 s (20 atoms, 144 k-points, light settings) to 6.0 min (80 atoms, 128 k-points) on 16 vCPUs, summing to 16 min.", "r²SCAN relaxation, 4 runs (spin-polarised): from 23 s (40 atoms, 48 k-points, 7 steps) to 2.7 min (40 atoms, 100 k-points, 5 steps) on 16 vCPUs, summing to 6.1 min.", "r²SCAN single point with band energies, 3 runs (20 atoms, 512 k-points, spin-polarised): from 37 s (bands at 260 k-points) to 88 s (bands at 10 k-points) on 16 vCPUs, summing to 3.1 min.", "Together these used 6.9 vCPU-hours."]}}